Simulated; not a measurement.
{"material": "amorphous SiO₂/largely crystalline HfO₂ with an oxide layer of 75% Nd and 25% Sm", "family": "dipole layers between amorphous silica and largely crystalline hafnia", "design": {"dopant": "Sm", "codopant": "Nd", "share": 75}, "added_cations_1e14_per_cm2": {"Nd": 5.44, "Sm": 1.81}, "method": "Learned potentials made this structure. NEP89 quenched the two films, and PET-MAD relaxed them, and then, with every mass set to 25 u, melted the middle of the stack at 5000 K, held it at 3200 K for 4.5 ps, cooled it to 1400 K in 9 ps and then to 100 K, and relaxed it. r²SCAN in our DFT code at 500 eV (PAW, Γ point, dipole correction) then relaxed it for up to 12 steps, towards 0.12 eV/Å. Atoms tagged 0 stayed where the potentials put them, and those tagged 2 moved as one body. The undoped stacks' and crystalline oxides' values were calculated beforehand in our DFT code, with the same PAW files. A threshold shift is the vacuum step of a blank, which is the same stack with a layer of HfO₂, less this stack's. The learned potential is poor for open 4f shells, so it melted La in place of Nd, and only the DFT relaxation tells the two apart. There Nd is trivalent, with its 4f electrons held in the core, so their levels are left out of the gap. The learned potential is poor for open 4f shells, so it melted Y in place of Sm, and only the DFT relaxation tells the two apart. There Sm is trivalent, with its 4f electrons held in the core, so their levels are left out of the gap.", "check_against_measurements": "This method missed its check: for six elements, differences between mean shifts were 0.32 V off, where 0.25 was allowed and predicting no change gives 0.44. That supports a large change's direction, and not its size. The other quantities are unchecked. No measured shift was compared for Nd. No measured shift was compared for Sm.", "limits": "There is no silicon channel, gate metal or fixed charge, and the layer was put at the interface by hand. The potentials have no explicit long-range electrostatics. PET-MAD's energies favour large dipoles more than r²SCAN's do, so it probably exaggerates differences between layers. The slab's free faces can set its gap. The melt's height is fixed by an assumed volume for each oxide, which the added thickness mostly repeats.", "note": "This is one small glass. Its step scatters from glass to glass by 0.6 to 1.2 V, depending on the layer, so only the mean of many is a prediction. A state's shares are as our DFT code divides it among the atoms, and another division would give other shares.", "caution": "Some of these results are doubtful; see the notes after them.", "zero_of_the_shifts": "The blank only adds HfO₂ to HfO₂, which should shift nothing, yet its vacuum step lies 0.26 ± 0.05 V from that of the stack with no layer, for an unknown cause. So the zero of these shifts is unsure by about that much, and those from the blank were mostly more negative than the measured ones.", "threshold_shift_of_all_cells_V": {"mean": -0.48, "standard_error": 0.07, "cells": 128, "mean_from_the_stack_with_no_layer": -0.215}, "r2SCAN": {"vacuum_step_hafnia_less_silica_eV": -0.331, "slab_gap_eV": 3.813, "highest_filled_state_shares": {"O": 0.96, "Si": 0.0, "Hf": 0.04, "Nd": 0.0, "Sm": 0.0}, "lowest_empty_state_shares": {"O": 0.43, "Si": 0.01, "Hf": 0.52, "Nd": 0.04, "Sm": 0.0}, "threshold_shift_V": -1.527, "largest_force_left_eV_per_angstrom": 0.086, "dopants": {"Nd": {"effective_coordination_number": 5.1, "oxygen_bond_angstrom": 2.377, "share_of_its_oxygens_on_Si": 0.43, "share_of_its_oxygens_on_Hf": 0.61}, "Sm": {"effective_coordination_number": 5.76, "oxygen_bond_angstrom": 2.371, "share_of_its_oxygens_on_Si": 0.54, "share_of_its_oxygens_on_Hf": 0.54}}, "Si_O_Si_bridges": 42, "oxygens_on_one_Si": 12, "O_O_bonds": 0}, "structure_from_the_learned_potentials": {"cell_angstrom": [10.5, 10.5, 30.0], "elements": "O O Si O Si O O O O O Si Si O O O O O O O Si O O Si O O O O O Si O O O O Si O Si O Si O O Si O O O Si O O O Si O Si Si Si Si Si O O O O O O O O O Si Si Si Si O Si O Si Hf O O O Hf Hf O O O O O O Hf Hf O O O O O O O O O O O O O O O Hf Hf O O Hf Hf O O Hf Hf O O O Hf O O Hf Hf Hf O Hf O O O O O Hf O O Hf Hf O Hf O O O O Hf Hf O O Hf Hf O Nd O Sm Nd Sm O O Nd O O O Nd O O Nd O O Nd O", "tags": "00010011011110000011101100110101000001010110010010111111110011111000000011221221212122212111122122222211211112222122112211212112221121111212111211111111111111111111", "positions_angstrom": [[3.497, 2.172, 6.55], [4.709, 10.22, 8.877], [0.591, 2.062, 8.912], [7.448, 2.585, 9.51], [2.102, 1.363, 6.56], [1.678, 7.81, 5.452], [0.64, 1.884, 10.518], [3.485, 3.461, 11.374], [9.574, 1.588, 8.568], [8.418, 0.529, 10.873], [7.114, 4.073, 9.972], [9.76, 5.09, 11.54], [6.007, 4.228, 11.137], [1.025, 2.388, 5.894], [9.637, 4.157, 6.643], [4.038, 8.484, 6.104], [7.383, 0.137, 8.519], [5.687, 0.768, 6.71], [4.264, 9.084, 13.38], [4.524, 4.657, 11.637], [10.482, 6.105, 10.478], [10.448, 8.305, 9.185], [4.671, 1.003, 9.867], [8.451, 4.564, 10.74], [1.365, 6.654, 7.832], [8.922, 6.267, 8.263], [6.794, 9.611, 12.491], [2.376, 7.895, 10.113], [2.509, 8.99, 6.21], [5.866, 7.19, 13.199], [2.26, 10.498, 5.684], [3.397, 0.996, 10.854], [4.19, 7.248, 8.48], [8.236, 1.189, 9.387], [9.948, 6.637, 5.917], [6.011, 10.142, 7.851], [7.526, 5.428, 6.223], [3.942, 7.392, 10.091], [5.747, 3.474, 6.624], [10.094, 8.648, 14.682], [4.978, 2.168, 7.164], [8.449, 7.668, 10.672], [0.188, 3.881, 12.033], [4.911, 2.234, 8.807], [9.001, 5.64, 6.771], [4.962, 8.342, 10.92], [5.216, 6.1, 6.584], [1.629, 1.094, 8.108], [0.465, 2.294, 12.083], [0.963, 3.523, 8.271], [5.496, 8.576, 12.47], [9.421, 7.073, 9.574], [8.648, 1.989, 14.015], [3.323, 2.026, 12.128], [7.105, 0.584, 11.872], [3.99, 5.955, 10.845], [9.367, 5.986, 12.823], [1.859, 1.927, 12.791], [6.573, 4.87, 8.677], [2.074, 9.091, 7.762], [4.33, 1.875, 13.381], [5.879, 1.009, 10.934], [0.921, 6.677, 16.042], [7.362, 1.71, 12.998], [1.061, 7.99, 15.039], [6.244, 4.941, 7.07], [4.938, 7.596, 7.112], [1.471, 7.997, 8.758], [6.199, 8.6, 7.384], [1.042, 6.544, 6.233], [1.518, 5.007, 5.95], [0.704, 3.779, 6.669], [1.945, 7.466, 20.575], [3.559, 4.221, 18.211], [6.283, 6.547, 22.733], [9.783, 4.024, 22.543], [6.438, 1.029, 19.801], [8.033, 5.432, 23.025], [8.029, 9.311, 24.479], [8.947, 8.89, 18.624], [6.283, 4.023, 22.541], [1.105, 0.075, 20.874], [2.783, 6.547, 22.735], [1.982, 1.237, 18.259], [4.532, 5.433, 23.025], [1.031, 0.184, 23.011], [8.036, 6.872, 24.545], [8.447, 5.175, 20.686], [9.782, 1.304, 22.725], [4.459, 0.31, 18.417], [8.125, 6.575, 15.492], [8.332, 1.082, 15.339], [9.451, 5.961, 18.076], [4.53, 9.312, 24.483], [4.533, 6.871, 24.548], [1.227, 5.566, 21.03], [6.28, 9.275, 22.53], [4.531, 4.058, 24.494], [9.783, 6.55, 22.723], [4.53, 1.616, 24.54], [9.783, 9.278, 22.528], [6.283, 8.022, 24.116], [4.469, 3.3, 14.909], [4.31, 5.356, 20.874], [2.783, 9.273, 22.529], [7.229, 2.143, 16.822], [9.385, 3.281, 20.648], [3.052, 8.847, 19.649], [8.829, 3.538, 14.411], [1.032, 5.432, 23.024], [9.783, 8.02, 24.11], [1.033, 4.058, 24.496], [1.032, 1.616, 24.542], [8.99, 3.107, 17.355], [2.783, 8.021, 24.116], [2.782, 1.299, 22.724], [7.935, 10.495, 20.849], [3.931, 2.196, 17.81], [9.783, 2.766, 24.123], [6.282, 2.765, 24.121], [4.674, 4.838, 13.239], [9.732, 10.018, 20.151], [8.031, 4.058, 24.498], [9.784, 1.458, 19.473], [2.781, 4.023, 22.54], [2.44, 6.316, 19.013], [3.28, 4.882, 15.32], [4.531, 0.183, 23.009], [1.028, 6.871, 24.545], [6.282, 1.299, 22.727], [8.825, 6.972, 19.469], [2.965, 0.381, 20.008], [8.032, 1.616, 24.544], [2.463, 5.587, 17.047], [5.916, 2.709, 18.497], [4.799, 0.299, 20.896], [0.091, 7.999, 20.288], [1.031, 9.311, 24.482], [0.404, 2.48, 18.016], [8.032, 0.186, 23.01], [6.28, 3.903, 15.558], [7.537, 2.64, 20.472], [2.694, 4.342, 20.176], [2.782, 2.765, 24.119], [6.822, 6.9, 19.095], [7.204, 5.342, 13.858], [5.87, 9.048, 16.282], [9.648, 5.048, 16.178], [4.892, 8.209, 18.192], [3.767, 6.871, 14.309], [0.666, 3.557, 19.655], [1.005, 4.085, 16.967], [10.065, 8.126, 12.379], [1.606, 7.385, 13.581], [3.848, 7.03, 16.553], [3.423, 2.449, 20.01], [8.108, 8.844, 16.293], [3.082, 2.262, 15.992], [9.898, 1.513, 13.03], [4.028, 10.401, 15.292], [5.377, 1.656, 16.119], [2.196, 9.014, 15.536], [6.221, 4.664, 19.861], [7.302, 0.559, 18.051]]}, "structure_after_r2SCAN": {"cell_angstrom": [10.5, 10.5, 30.0], "elements": "O O Si O Si O O O O O Si Si O O O O O O O Si O O Si O O O O O Si O O O O Si O Si O Si O O Si O O O Si O O O Si O Si Si Si Si Si O O O O O O O O O Si Si Si Si O Si O Si Hf O O O Hf Hf O O O O O O Hf Hf O O O O O O O O O O O O O O O Hf Hf O O Hf Hf O O Hf Hf O O O Hf O O Hf Hf Hf O Hf O O O O O Hf O O Hf Hf O Hf O O O O Hf Hf O O Hf Hf O Nd O Sm Nd Sm O O Nd O O O Nd O O Nd O O Nd O", "tags": "00010011011110000011101100110101000001010110010010111111110011111000000011221221212122212111122122222211211112222122112211212112221121111212111211111111111111111111", "positions_angstrom": [[3.497, 2.172, 6.55], [4.709, 10.22, 8.877], [0.591, 2.062, 8.912], [7.449, 2.579, 9.538], [2.102, 1.363, 6.56], [1.678, 7.81, 5.452], [0.561, 1.992, 10.526], [3.294, 3.553, 11.289], [9.574, 1.588, 8.568], [8.399, 0.517, 10.873], [7.055, 4.058, 9.984], [9.609, 5.172, 11.62], [5.868, 4.151, 11.066], [1.025, 2.388, 5.894], [9.637, 4.157, 6.643], [4.038, 8.484, 6.104], [7.383, 0.137, 8.519], [5.687, 0.768, 6.71], [4.151, 9.385, 13.138], [4.417, 4.678, 11.555], [10.338, 6.19, 10.571], [10.448, 8.305, 9.185], [4.627, 1.004, 9.846], [8.333, 4.598, 10.804], [1.365, 6.654, 7.832], [8.922, 6.267, 8.263], [6.814, 9.599, 12.478], [2.379, 7.935, 10.099], [2.509, 8.99, 6.21], [5.618, 7.324, 13.167], [2.26, 10.498, 5.684], [3.311, 1.062, 10.768], [4.19, 7.248, 8.48], [8.236, 1.189, 9.387], [9.948, 6.637, 5.917], [6.011, 10.142, 7.851], [7.526, 5.428, 6.223], [3.935, 7.443, 10.066], [5.747, 3.474, 6.624], [9.82, 8.946, 14.653], [4.978, 2.168, 7.164], [8.305, 7.763, 10.541], [0.103, 3.999, 12.088], [4.911, 2.234, 8.807], [9.001, 5.64, 6.771], [4.982, 8.404, 10.83], [5.216, 6.1, 6.584], [1.629, 1.094, 8.108], [0.358, 2.406, 12.093], [0.963, 3.523, 8.271], [5.396, 8.706, 12.393], [9.365, 7.124, 9.562], [8.46, 2.119, 13.949], [3.194, 2.102, 12.024], [7.062, 0.582, 11.834], [3.964, 6.011, 10.801], [9.116, 6.067, 12.872], [1.757, 1.959, 12.744], [6.573, 4.87, 8.677], [2.074, 9.091, 7.762], [4.224, 2.013, 13.254], [5.811, 0.948, 10.923], [0.7, 6.896, 15.854], [7.23, 1.74, 12.922], [0.783, 8.246, 14.902], [6.244, 4.941, 7.07], [4.938, 7.596, 7.112], [1.471, 7.997, 8.758], [6.199, 8.6, 7.384], [1.042, 6.544, 6.233], [1.518, 5.007, 5.95], [0.704, 3.779, 6.669], [1.496, 7.602, 20.269], [3.286, 4.371, 17.998], [5.808, 6.681, 22.41], [9.308, 4.158, 22.22], [5.998, 1.176, 19.553], [7.558, 5.566, 22.702], [7.554, 9.445, 24.156], [8.487, 9.023, 18.304], [5.808, 4.157, 22.218], [0.656, 0.192, 20.555], [2.308, 6.681, 22.412], [1.594, 1.332, 17.955], [4.057, 5.567, 22.702], [0.556, 0.318, 22.688], [7.561, 7.006, 24.222], [7.956, 5.351, 20.411], [9.307, 1.438, 22.402], [4.109, 0.454, 18.136], [7.791, 6.924, 15.332], [8.141, 1.242, 15.29], [9.14, 6.068, 17.94], [4.055, 9.446, 24.16], [4.058, 7.006, 24.225], [0.739, 5.701, 20.718], [5.805, 9.409, 22.207], [4.056, 4.192, 24.171], [9.308, 6.684, 22.4], [4.056, 1.75, 24.217], [9.308, 9.412, 22.205], [5.808, 8.156, 23.793], [4.23, 3.491, 14.759], [3.869, 5.505, 20.592], [2.308, 9.407, 22.206], [6.896, 2.379, 16.689], [8.944, 3.494, 20.294], [2.626, 8.948, 19.296], [8.51, 3.687, 14.267], [0.557, 5.566, 22.701], [9.308, 8.154, 23.787], [0.558, 4.192, 24.173], [0.557, 1.75, 24.219], [8.622, 3.363, 17.242], [2.308, 8.155, 23.793], [2.307, 1.433, 22.401], [7.476, 10.618, 20.542], [3.548, 2.338, 17.587], [9.308, 2.9, 23.8], [5.807, 2.899, 23.798], [4.592, 4.899, 13.139], [9.278, 10.166, 19.839], [7.556, 4.192, 24.175], [9.364, 1.574, 19.153], [2.306, 4.157, 22.217], [1.982, 6.394, 18.766], [2.983, 5.049, 15.08], [4.056, 0.317, 22.686], [0.553, 7.005, 24.222], [5.807, 1.434, 22.404], [8.372, 7.12, 19.217], [2.508, 0.473, 19.701], [7.557, 1.75, 24.221], [2.178, 5.69, 16.855], [5.535, 2.877, 18.288], [4.328, 0.414, 20.594], [-0.355, 8.152, 19.968], [0.556, 9.445, 24.159], [0.028, 2.587, 17.752], [7.557, 0.32, 22.687], [6.018, 4.14, 15.479], [7.135, 2.787, 20.215], [2.256, 4.462, 19.928], [2.307, 2.899, 23.796], [6.36, 7.024, 18.813], [6.908, 5.534, 13.829], [5.455, 9.269, 15.992], [9.378, 5.301, 15.937], [4.583, 8.448, 17.972], [3.474, 7.16, 14.243], [0.308, 3.617, 19.406], [0.715, 4.193, 16.743], [9.68, 8.248, 12.39], [1.212, 7.673, 13.392], [3.595, 7.11, 16.484], [2.98, 2.559, 19.711], [7.739, 9.182, 16.083], [2.783, 2.39, 15.73], [9.772, 1.666, 13.043], [3.806, 10.648, 15.042], [5.098, 1.877, 15.907], [2.063, 9.137, 15.319], [5.764, 4.819, 19.621], [6.91, 0.724, 17.822]]}, "notes_on_the_results": {"known_limit": "Where our DFT code holds a lanthanide's 4f shell in the core, it uses pslibrary's PAW files with an added f projector. That projector was set by agreement with VASP, so a repeat in VASP isn't wholly independent. "}, "run_times": ["melt and quench of 2 cells with the learned potential PET-MAD, 64 runs (164 atoms): 2,916 to 4,838 s each on 4 vCPUs (AMD EPYC, Intel Xeon).", "r²SCAN relaxation in our DFT code, 128 runs (164 atoms): 154 to 1,115 s each on 16 vCPUs (AMD EPYC, Intel Xeon).", "HSE06 single point in our DFT code, 4 runs (164 atoms): 474 to 1,267 s each on 16 vCPUs (AMD EPYC, Intel Xeon)."]}